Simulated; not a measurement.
{"formula": "Cs2CmCl8", "space_group": "C2/m", "property": "band gap", "method": {"name": "HSE06, without phonons or spin–orbit coupling", "program": "dft", "known_error": "We have no test on such magnets, and in our tests on four magnetic dioxides of actinides HSE06 missed the measured gap by 0.3 eV on average."}, "notes": ["The least direct gap is taken within one spin.", "HSE06 with spin–orbit coupling isn't set up here for magnets.", "Coordinates of k are in the reciprocal axes of the conventional cell.", "The remaining notes are on the crystal's structure and ground state.", "Nearly all the compounds of Cm from which the hull is built are copies of like elements' compounds, so a missing competing phase is likelier than usual.", "A partly filled 5f shell has several states in r²SCAN, and a calculation can end in one that is up to 0.1 eV per atom above the lowest, with another gap and another ranking of the magnetic orders.", "The ground state's moments on curium are the spins alone, without the orbital moments that spin–orbit coupling brings. The real moments on curium, and their order, may be quite different, or they may vanish."], "caution": "The crystal's structure or ground state is in some doubt; see the notes after the results.", "structure": {"cell": {"a": 10.301, "b": 8.959, "c": 8.613, "beta": 111.56}, "sites": [["Cs", "4i", 0.227, 0, 0.6385], ["Cm", "2a", 0, 0, 0], ["Cl", "4i", 0.2683, 0, 0.0423], ["Cl", "4i", 0.4301, 0, 0.3768], ["Cl", "8j", 0.048, 0.1888, 0.2507]], "relaxed_in": "r²SCAN+rVV10", "starting_structure": "a guess, made by putting other elements into a known structure and scaling its cell"}, "values": {"band_gap_eV": 0.47, "gap_type": "indirect", "valence_top_at": "zone-boundary point k = (0.5, 0.5, 0)", "conduction_bottom_at": "zone-boundary point k = (1, 0, 0)", "least_direct_gap_eV": 0.52, "least_direct_gap_at": "zone-boundary point k = (0.5, 0.5, 0)", "band_gap_with_spin_orbit_eV": null}, "ground_state": {"method": "r²SCAN+rVV10", "program": "dft", "energy_above_hull_meV_per_atom": 122, "band_gap_eV": 0.0, "band_gap_with_spin_orbit_eV": 0.0, "magnetic_order": "ferromagnetic", "kind_of_order_is_decided_in_this_method": false}, "notes_on_the_results": {"notes": ["Both edges belong to the majority spin.", "The remaining notes are on the crystal's structure and ground state.", "The crystal's relaxation moved far from the starting structure.", "Another structure of this formula, one built by analogy with a form of Cs₂CeCl₈, in space group C2/m too but with its atoms arranged differently, lies 20 meV per atom below the crystal.", "The magnetic order is undecided, since the lowest states are too close to rank with confidence.", "The ground state's Fermi level lies about 0.2 eV below a gap of about 2.8 eV, with 1 hole between them for every 11 atoms. r²SCAN puts the filled 5f levels of curium too high and the empty ones too low, which can close a gap, and then makes its magnetic order unreliable. Such salts are usually insulators, so the real crystal may well have a gap.", "r²SCAN+rVV10 can choose the wrong magnetic order in a metal."]}, "run_times": {"this_property": ["HSE06 single point with band energies, 2 runs (11 atoms, 45 k-points, spin-polarised): 8.2 min (bands at 7 k-points) and 9.3 min (bands at 8 k-points) on 16 vCPUs (Intel Xeon).", "HSE06 single point with band energies (11 atoms, 45 k-points, bands at 8 k-points, spin-polarised): 4.4 min on 32 vCPUs (Intel Xeon).", "PBEsol+U single point, 2 runs (11 atoms, 9 k-points, spin-polarised): 12 to 22 s each on 4 vCPUs (Intel Xeon).", "PBEsol+U search for the lowest filling of the orbitals (11 atoms, 9 k-points, spin-polarised, light settings): 9 s on 4 vCPUs (Intel Xeon).", "Together these used 7.1 vCPU-hours."]}}